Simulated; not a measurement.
{"formula": "Ca2Ag2F7", "space_group": "C2/m", "property": "magnetic ground state among collinear orders", "method": {"name": "r²SCAN", "program": "dft", "known_error": "On oxides and halides that come out as metals without a U in our tests, it told rightly whether a magnet has a net moment or is an antiferromagnet in 25 of 44, and gave moments to 32 of 38 that have no magnetic order. Its competing phases and elements may have used any of our builds. Put on one zero, their energies agreed within 0.13 meV per atom in nine of ten, but about one magnetic run in fifty ended in another state."}, "notes": ["The moments are spins alone, and a site's is that within a sphere whose radius is about 0.4 of its atom's shortest bond.", "A label such as F2 counts that element's sites, in the structure's order.", "Without a U, r²SCAN can turn an insulating oxide or halide with moments into a metal.", "r²SCAN can give a metal moments that are too large, or that the real one lacks, and can choose the wrong order."], "caution": "Some of these results are doubtful; see the notes after them.", "structure": {"cell": {"a": 8.106, "b": 7.384, "c": 5.498, "beta": 96.14}, "sites": [["Ag", "4g", 0, 0.2412, 0], ["Ca", "4i", 0.274, 0, 0.5033], ["F", "2c", 0, 0, 0.5], ["F", "4i", 0.4788, 0, 0.254], ["F", "8j", 0.2221, 0.2449, 0.2431]], "relaxed_in": "r²SCAN", "starting_structure": "a calculated one from the Alexandria database"}, "values": {"magnetic_order": "ferromagnetic", "kind_of_order_is_decided_in_this_method": false, "net_moment_μB_per_formula_unit": 1.0, "magnetisation_T": 0.071, "site_moments_μB": {"Ag": 0.31, "F2": 0.04, "F3": 0.06}, "spin_polarisation_at_fermi_level_percent": -100, "whole_band_gap_of_the_insulating_spin_eV": 3.37, "list_of_orders": [{"order": "parallel spins", "energy_meV_per_magnetic_atom": 0}, {"order": "spins opposed in none of the Ag–Ag pairs at 3.56 Å, none at 3.82 Å, none at 4.06 Å and all at 5.50 Å", "energy_meV_per_magnetic_atom": 0.5}, {"order": "spins opposed in none of the Ag–Ag pairs at 3.56 Å, none at 3.82 Å, half at 4.06 Å and half at 5.50 Å", "energy_meV_per_magnetic_atom": 4.0}, {"order": "spins opposed in none of the Ag–Ag pairs at 3.56 Å, all at 3.82 Å, half at 4.06 Å and none at 5.50 Å", "energy_meV_per_magnetic_atom": 5.8}, {"order": "spins opposed in all of the Ag–Ag pairs at 3.56 Å, all at 3.82 Å, none at 4.06 Å and none at 5.50 Å", "energy_meV_per_magnetic_atom": 26}]}, "ground_state": {"method": "r²SCAN", "program": "dft", "energy_above_hull_meV_per_atom": 107}, "notes_on_the_results": {"notes": ["By their coarse meshes of k-points, the list's energies can be several meV off.", "The polarisation is averaged over about 0.1 eV, and is negative since it favours the minority spin.", "The magnetic order is undecided, since the lowest states are too close to rank with confidence. One of them has opposed spins and no net moment, and the values are for another.", "This is the lowest state found from 15 collinear starts. The list's distances and energies, per Ag, are from rougher runs with fewer k-points, on the structure relaxed from parallel spins. With the full k-points, and relaxed only where that promised a gain, the best other state lies 0.5 meV per Ag higher. The list leaves out further states, from +5.8 up.", "It is a half-metal, with its gap in the majority spin."]}}